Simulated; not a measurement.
{"formula": "TmNiC2", "space_group": "Amm2", "property": "surface energy and work function", "of": {"face": "(1 0 0)", "termination": "half a plane of Tm, with NiC2 at 1.75 Å beneath it as cut"}, "method": {"name": "r²SCAN on a slab", "program": "our DFT code", "known_error": "In our r²SCAN tests, work functions were 0.2 eV too low on average and up to 0.7 (37 faces of 16 crystals), and five elements' mean surface energies within 21% of measurement; compounds' are untested."}, "notes": ["The slab has no spin, so any moment that Ni would take up at the face is left out.", "The surface stress is rough: in our test on one face of a metal, it went from 0.8 to 1.9 N/m with the mesh and the thickness.", "The cut leaves half of one plane on each side, and a face that ends in a whole plane can have very different values.", "The cut breaks 30.2 Tm–C (2.58 to 2.62 Å) and 22.7 Tm–Ni (2.90 to 2.91 Å) bonds per nm², for the two new faces together.", "The slab is bare and stoichiometric. A learned potential (PET-OMat) chose its cut and starting positions, from which r²SCAN relaxed it. A reconstruction may have been missed, and no other thickness was tried.", "The remaining notes are on the crystal's structure and ground state.", "Tm is calculated as trivalent, with its 4f electrons held in the core, so their moment and levels are left out. Its PAW file is pslibrary's, regenerated with an added f projector that was set by agreement with VASP."], "structure": {"cell": {"a": 3.496, "b": 4.463, "c": 5.932}, "sites": [["Tm", "2a", 0, 0, 0], ["Ni", "2b", 0.5, 0, 0.3909], ["C", "4e", 0.5, 0.1535, 0.7005]], "relaxed_in": "r²SCAN", "starting_structure": "a calculated one from the Materials Project", "slab": {"atoms": 32, "thickness_A": 14.0, "surface_cell": {"a": 3.71, "b": 7.32, "gamma": 103.1}}}, "values": {"surface_energy_J_per_m2": 2.06, "work_function_eV": 3.31, "tensile_surface_stress_averaged_over_directions_N_per_m": 0.2, "outer_atoms_move_out_from_slab_middle_A": {"Tm": -0.23}}, "ground_state": {"method": "r²SCAN", "program": "our DFT code", "energy_above_hull_meV_per_atom": 0, "magnetic_order_without_4f_moments": "none"}, "notes_on_the_results": {"notes": ["Another cut of this face gives 1.97 J/m², as the mean of its two sides."]}, "run_times": {"this_property": ["The learned potential PET-OMat, first guess at the structure, which DFT may not use (4 atoms): 12 s on 4 vCPUs (AMD EPYC).", "The learned potential PET-OMat, screening and relaxations of candidate slabs, 3 runs (at most 112 atoms): from 45 s (1 face) to 2.7 min (12 faces) on 16 vCPUs (AMD EPYC), summing to 4.2 min.", "Our DFT code, r²SCAN relaxation in a fixed cell, 5 runs (cell with vacuum): from 22 s (16 atoms, 100 k-points, 5 steps) to 64 s (32 atoms, 60 k-points, 6 steps) on 16 vCPUs (AMD EPYC), summing to 3.8 min.", "Our DFT code, r²SCAN single point, 7 runs: from 24 s (8 atoms, 2,280 k-points) to 1.9 min (32 atoms, 120 k-points, cell with vacuum) on 16 vCPUs (AMD EPYC), summing to 6.0 min.", "Our DFT code, r²SCAN single point, 3 runs (4 atoms): from 21 s (4,275 k-points) to 79 s (4,290 k-points) on 4 vCPUs (AMD EPYC), summing to 2.4 min.", "Together these used 3.9 vCPU-hours.", "These runs were for 5 cuts of its faces together."]}}